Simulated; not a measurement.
{"formula": "CaY2Rh3", "space_group": "P4/mmm", "property": "orbital make-up of the electronic states", "method": {"name": "r²SCAN, with Löwdin's projections of the states", "program": "our DFT code", "known_error": "In our tests on 61 crystals, our DFT code and VASP agreed within 0.05 eV on a centre and 1 point on a share nine times in ten, but another choice of orbitals often changes a share by 10 to 60% of itself, and typically moves a centre by 0.1 eV, or by 0.3 for an early metal's d and 0.7 for a metal's p."}, "notes": ["Our DFT code projects the states on free atoms' orbitals, made orthogonal by Löwdin's method, and our own script averages over energy, so counts and shares are approximate.", "A shell's centre is the mean energy of the middle 80% of its filled states, over all its element's atoms, and its marks are the means around their 10% and 90% points. Its count includes its share of the bonds, so a formally empty shell has one too.", "Energies are from the Fermi level, and states are counted down to −12 eV, or −17 for Y 4d. A shell may have gaps between its marks, so its centre is a mean and needn't be a level. Weight in a distant band can pull a mark far out, and the centre too.", "Densities of states are of both spins, and are converged to about 5%, except beside narrow peaks and in dips. Those at the Fermi level are averaged over about 0.1 eV, so beside a steep edge they take in its tail.", "The rest of the states lies in shells that aren't named, such as most elements' outer s, or in no orbital, as between the atoms. Most metals' empty p shells aren't projected on, so their neighbours' counts and shares take in part of that weight.", "The empty d shell of Ca is projected on for the shares, and not for the counts.", "The d shells of Ca and Y are wide enough to take in part of the neighbours' states, so their weight in the filled states and at the Fermi level can be too high."], "values": {"filled_shells": {"Y 4d": {"electrons_per_atom": 2.0, "centre_eV": -2.36, "lower_mark_eV": -3.5, "upper_mark_eV": -0.6}, "Rh 4d": {"electrons_per_atom": 8.6, "centre_eV": -2.09, "lower_mark_eV": -3.1, "upper_mark_eV": -1.1}}, "states_at_the_fermi_level_per_eV_per_atom": 0.39, "mean_states_per_eV_per_atom_in_ranges_from_the_fermi_level": {"−1.5 to 0 eV": 0.85, "−0.3 to 0 eV": 0.39, "0 to 0.3 eV": 0.39, "0 to 1.5 eV": 0.46}, "shares_at_the_fermi_level_percent": {"Rh 4d": 38, "Y 4d": 27, "Ca 3d": 8, "the rest": 27}, "states_at_the_fermi_level_per_eV_per_atom_of_its_element": {"Ca 3d": 0.19, "Y 4d": 0.32, "Rh 4d": 0.3}}, "structure": {"cell": {"a": 3.412, "c": 10.257}, "sites": [["Ca", "1a", 0, 0, 0], ["Y", "2g", 0, 0, 0.3321], ["Rh", "1d", 0.5, 0.5, 0.5], ["Rh", "2h", 0.5, 0.5, 0.1791]], "relaxed_in": "r²SCAN", "starting_structure": "a calculated one from the Open Quantum Materials Database"}, "ground_state": {"method": "r²SCAN", "program": "our DFT code", "energy_above_hull_meV_per_atom": 5, "magnetic_order": "none"}, "notes_on_the_results": {"notes": ["Within 1.5 eV of the Fermi level the density of states, per eV and atom and averaged over about 0.1 eV, is highest (2.33) at the lower end of that range. Within 1.5 eV of the Fermi level it is lowest (0.31) at +0.30 eV."]}, "run_times": {"this_property": ["Our DFT code, r²SCAN single point with density of states, 2 runs (6 atoms, 400 k-points, 2,527-point k-mesh for the density of states): 30 to 32 s each on 4 vCPUs (AMD EPYC).", "Of these, the runs added for the analysis of the shells (methods run: r²SCAN) used 2.1 vCPU-minutes.", "Of these, the runs added for the analysis of the Fermi level (methods run: r²SCAN) used 2.0 vCPU-minutes.", "A calculation may also rest on runs that weren't added for it."]}}